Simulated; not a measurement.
{"formula": "CsHg2TiI8", "space_group": "P-1", "property": "electric field gradients and quadrupole couplings", "method": {"name": "r²SCAN+U+rVV10 (U = 1.4 eV on Ti)", "program": "dft", "known_error": "These runs use the DFT code's usual PAW data, as the ground state did."}, "notes": ["The gradients are for atoms at rest. Vzz is the tensor's principal value of largest size. A coupling is the size of eQVzz/h, for the isotope's tabulated quadrupole moment Q (Stone, IAEA, INDC(NDS)-0833, 2021). A site's number counts its element's sites in the structure's order.", "Spin–orbit coupling is left out, which can move the gradients at and beside Hg and I. In our tests it moved some heavy elements' by next to nothing, and Bi's in Bi₂Se₃ by over half.", "We haven't compared a gradient at Hg with measurement, so the known error doesn't cover it.", "The gradients are those of the magnetic state, whose order, uneven filling of the orbitals or slight distortion can give a site a gradient or an asymmetry that the structure's symmetry forbids. Where it makes a site's atoms differ, the largest is given. An NQR line leaves out the hyperfine field of that order, which would split it.", "The remaining notes are on the crystal's structure and ground state.", "In our tests on five chlorides and bromides, the gap in r²SCAN with a U was up to 1.5 eV too narrow.", "With spin–orbit coupling a gap in r²SCAN+U+rVV10 is usually too narrow, so it needn't be nearer the real one than the gap without.", "r²SCAN+U+rVV10 can choose the wrong magnetic order, or give one to a crystal that really has none.", "A U can give moments to a compound with one d electron that really has none, as it does the metal SrVO₃, and VO₂, whose ions really pair."], "caution": "Some of these results are doubtful; see the notes after them.", "structure": {"cell": {"a": 7.23, "b": 7.821, "c": 9.603, "alpha": 108.34, "beta": 98.81, "gamma": 88.06}, "sites": [["Cs", "1a", 0, 0, 0], ["Hg", "2i", 0.4562, 0.5154, 0.2133], ["Ti", "1g", 0, 0.5, 0.5], ["I", "2i", 0.0597, 0.5247, 0.2151], ["I", "2i", 0.1789, 0.8245, 0.6331], ["I", "2i", 0.3355, 0.2958, 0.523], ["I", "2i", 0.4993, 0.7733, 0.0371]], "relaxed_in": "r²SCAN+U+rVV10 (U = 1.4 eV on Ti)", "starting_structure": "a calculated one from the Alexandria database"}, "values": {"sites": {"Cs": {"Vzz_1e21_V_per_m2": -6.64, "asymmetry": 0.4, "isotope": "133Cs", "quadrupole_coupling_size_MHz": 0.551, "highest_NQR_line_MHz": 0.116}, "Hg": {"Vzz_1e21_V_per_m2": 23.7, "asymmetry": 0.89, "Vzz_axis": "at 84° to its shortest bond (to I)", "isotope": "201Hg", "quadrupole_coupling_size_MHz": 222, "highest_NQR_line_MHz": 125}, "Ti": {"Vzz_1e21_V_per_m2": 3.8, "asymmetry": 0.1, "isotope": "49Ti", "quadrupole_coupling_size_MHz": 22.7, "highest_NQR_line_MHz": 4.86}, "I1": {"Vzz_1e21_V_per_m2": 34.5, "asymmetry": 0.96, "isotope": "127I", "quadrupole_coupling_size_MHz": 574, "highest_NQR_line_MHz": 153}, "I2": {"Vzz_1e21_V_per_m2": 24.5, "asymmetry": 0.21, "isotope": "127I", "quadrupole_coupling_size_MHz": 407, "highest_NQR_line_MHz": 121}, "I3": {"Vzz_1e21_V_per_m2": 53.2, "asymmetry": 0.77, "isotope": "127I", "quadrupole_coupling_size_MHz": 885, "highest_NQR_line_MHz": 243}, "I4": {"Vzz_1e21_V_per_m2": 44.2, "asymmetry": 0.63, "isotope": "127I", "quadrupole_coupling_size_MHz": 735, "highest_NQR_line_MHz": 207}}}, "ground_state": {"method": "r²SCAN+U+rVV10", "program": "dft", "energy_above_hull_meV_per_atom": 43, "magnetic_order": "antiferromagnetic"}, "notes_on_the_results": {"notes": ["Where the asymmetry is near 1, Vzz's sign and axis say little.", "The remaining notes are on the crystal's structure and ground state.", "The spins lie 7.2 Å or more apart and hardly couple, so they would be paramagnetic at all but the lowest temperatures.", "The electrons with a U may settle in several states, and this is the lowest that a search found in this cell.", "The ground state's band edges weren't searched for again with spin–orbit coupling, so its gap with that may be too wide."]}, "run_times": {"this_property": ["r²SCAN+U+rVV10 single point with electric field gradients (24 atoms, 48 k-points, spin-polarised): 3.2 min on 16 vCPUs (Intel Xeon)."]}}